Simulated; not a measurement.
{"formula": "Hf3Fe2In3", "space_group": "P-62m", "property": "Bader charges", "method": {"name": "r²SCAN, with Bader's analysis of the density", "program": "our DFT code", "known_error": "In our tests on over 100 crystals, our DFT code's and VASP's mean charges of an element differed by 0.01 e in the median, and by about 0.3 e at most, in perchlorates, where our DFT code's match a calculation with all the electrons."}, "notes": ["A Bader charge is not an oxidation state: in a salt it's usually smaller, and in an alloy it also counts how the atoms share the space.", "Our own script averages the atoms' charges, and gives any maximum of the density on a bond between two like atoms of a non-metal or metalloid to those atoms.", "Electrons between the atoms, as in an electride, count as an atom's unless the density has a maximum there.", "The values leave out spin–orbit coupling.", "The remaining notes are on the crystal's structure and ground state.", "r²SCAN puts the magnetic metals Cr, Fe and Co too low in energy beside many of their compounds, so one that has been made can seem unstable, most of all where that element is among its competing phases.", "r²SCAN can give a metal moments that are too large, or that the real one lacks, and can choose the wrong order."], "structure": {"cell": {"a": 7.265, "c": 3.322}, "sites": [["Hf", "3f", 0.4231, 0, 0], ["Fe", "2d", "1/3", "2/3", 0.5], ["In", "3g", 0.7641, 0, 0.5]], "relaxed_in": "r²SCAN", "starting_structure": "a calculated one from the Alexandria database"}, "values": {"mean_charges_e": {"Hf": 1.27, "Fe": -1.09, "In": -0.55}, "mean_basin_volumes_Å3": {"Hf": 15.6, "Fe": 17.8, "In": 23.1}}, "ground_state": {"method": "r²SCAN", "program": "our DFT code", "energy_above_hull_meV_per_atom": 83, "magnetic_order": "ferromagnetic"}, "run_times": {"this_property": ["Our DFT code, r²SCAN single point with Bader charges (8 atoms, 720 k-points, spin-polarised): 3.4 min on 4 vCPUs (Intel Xeon)."]}}